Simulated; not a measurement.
{"formula": "FePtO4", "space_group": "I4_1md", "property": "band gap", "method": {"name": "HSE06, without phonons or spin–orbit coupling", "program": "dft", "known_error": "In our tests HSE06 and r²SCAN disagreed on which magnets are half-metals, as on Co₂MnSi and Co₂FeSi, and we have no test of one spin's gap against measurement."}, "notes": ["Those differ slightly, which adds to the error of any difference between the runs, and can by itself fail a check.", "HSE06 exaggerates a metal's splitting of the spins, and can make a half-metal of one that really has no such gap, or no moments.", "The calculation keeps the crystal's symmetry, so it could miss a gap that needs orbitals or charges to order, or atoms to pair.", "Spin–orbit coupling, which is left out, can open a gap in a partly filled 4d or 5d shell.", "The remaining notes are on the crystal's structure and ground state.", "The magnetic orders were compared without spin–orbit coupling, which is strong on Pt, and can change which is lowest.", "r²SCAN+U can choose the wrong magnetic order, or give one to a crystal that really has none."], "caution": "Some of these results are doubtful; see the notes after them.", "structure": {"cell": {"a": 6.414, "c": 6.243}, "sites": [["Fe", "4a", 0, 0, 0], ["Pt", "4a", 0, 0, 0.483], ["O", "8b", 0, 0.1948, 0.7369], ["O", "8b", 0, 0.1955, 0.242]], "relaxed_in": "r²SCAN+U (U = 2.5 eV on Fe)", "starting_structure": "a calculated one from the Alexandria database"}, "values": {"band_gap_eV": 0.0, "gap_of_one_spin_eV": 2.83, "sizes_of_the_largest_moments_within_atomic_spheres_μB": {"Fe": 3.98, "Pt": 0.34, "O": 0.24}}, "ground_state": {"method": "r²SCAN+U", "program": "dft", "energy_above_hull_meV_per_atom": 30, "band_gap_eV": 0.0, "band_gap_with_spin_orbit_eV": 0.0, "magnetic_order": "ferrimagnetic"}, "notes_on_the_results": {"notes": ["The valence and conduction bands overlap, by at least 0.11 eV.", "It is a half-metal in HSE06: the majority spin has a gap of 2.83 eV, with the Fermi level about 0.4 eV above the gap's lower edge.", "HSE06's state is the lower of two that were found with the d or f orbitals filled differently, by 12 meV per atom.", "In r²SCAN+U it is a half-metal too.", "The remaining notes are on the crystal's structure and ground state.", "The crystal comes out as a metal with its U, which suits insulators: a U favours moments, and an order of charges or orbitals that would open a gap can be missed."]}, "run_times": {"this_property": ["HSE06 single point with band energies (12 atoms, 108 k-points, bands at 13 k-points, spin-polarised): 75 s on 16 vCPUs (AMD EPYC).", "PBEsol+U single point, 6 runs (12 atoms, 3×3×3 k-mesh, spin-polarised): 8 to 10 s each on 4 vCPUs (AMD EPYC), summing to 56 s.", "PBEsol+U search for the lowest filling of the orbitals (12 atoms, 3×3×3 k-mesh, spin-polarised, light settings): 9 s on 4 vCPUs (AMD EPYC).", "HSE06 single point with band energies (12 atoms, 108 k-points, bands at 13 k-points, spin-polarised): 4.7 min on 16 vCPUs (AMD EPYC).", "Together these used 99 vCPU-minutes."]}}